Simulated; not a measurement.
{"formula": "CaSnSiS4", "space_group": "P2_1/m", "property": "orbital make-up of the electronic states", "method": {"name": "r²SCAN+rVV10, with Löwdin's projections of the states", "program": "our DFT code", "known_error": "In our tests on 61 crystals, our DFT code and VASP agreed within 0.05 eV on a centre and 1 point on a share nine times in ten, but another choice of orbitals often changes a share by 10 to 60% of itself, and typically moves a centre by 0.1 eV, or by 0.3 for an early metal's d and 0.7 for a metal's p."}, "notes": ["Our DFT code projects the states on free atoms' orbitals, made orthogonal by Löwdin's method, and our own script averages over energy, so counts and shares are approximate.", "A shell's centre is the mean energy of the middle 80% of its filled states, over all its element's atoms, and its marks are the means around their 10% and 90% points. Its count includes its share of the bonds, so a formally empty shell has one too.", "Energies are from the valence-band top, and states are counted down to −17 eV. A shell may have gaps between its marks, so its centre is a mean and needn't be a level. Weight in a distant band can pull a mark far out, and the centre too.", "The shares of the highest filled and the lowest empty state are means over any states that are degenerate with them. Those within 0.3 eV can differ, since a flatter band nearby can outweigh that state.", "The rest of the states lies in shells that aren't named, such as most elements' outer s, or in no orbital, as between the atoms. Most metals' empty p shells aren't projected on, so their neighbours' counts and shares take in part of that weight.", "The empty d shell of Ca is projected on for the shares, and not for the counts.", "The d shell of Ca is wide enough to take in part of the neighbours' states, so its weight in the filled states can be too high.", "These states are calculated without spin–orbit coupling, which would split Sn 5p.", "The remaining notes are on the crystal's structure and ground state.", "The gap in r²SCAN+rVV10 is typically 20 to 30% too narrow, by our tests."], "values": {"filled_shells": {"Sn 5s": {"electrons_per_atom": 1.9, "centre_eV": -4.99, "lower_mark_eV": -8.1, "upper_mark_eV": -0.7}, "Sn 5p": {"electrons_per_atom": 1.5, "centre_eV": null, "lower_mark_eV": null, "upper_mark_eV": -1.2}, "Si 3p": {"electrons_per_atom": 2.3, "centre_eV": null, "lower_mark_eV": null, "upper_mark_eV": -2.8}, "S 3p": {"electrons_per_atom": 4.8, "centre_eV": -2.26, "lower_mark_eV": -5.3, "upper_mark_eV": -0.7}}, "shares_within_0.3_eV_of_the_valence_band_top_percent": {"S 3p": 83, "Sn 5s": 10, "Sn 5p": 2, "Ca 3d": 2, "Si 3p": 1, "the rest": 2}, "shares_within_0.3_eV_of_the_conduction_band_bottom_percent": {"Sn 5p": 55, "S 3p": 11, "Si 3p": 6, "Ca 3d": 4, "the rest": 23}, "shares_of_the_highest_filled_state_percent": {"S 3p": 69, "Sn 5s": 21, "Sn 5p": 3, "Ca 3d": 3, "Si 3p": 1, "the rest": 3}, "shares_of_the_lowest_empty_state_percent": {"Sn 5p": 58, "S 3p": 12, "Si 3p": 6, "the rest": 23}}, "structure": {"cell": {"a": 6.584, "b": 6.489, "c": 7.875, "beta": 107.93}, "sites": [["Ca", "2e", 0.2401, 0.25, 0.068], ["Sn", "2e", 0.2404, 0.25, 0.5967], ["Si", "2e", 0.7642, 0.25, 0.1938], ["S", "2e", 0.5883, 0.25, 0.3727], ["S", "2e", 0.589, 0.25, 0.9178], ["S", "4f", 0.0176, 0.0027, 0.7567]], "relaxed_in": "r²SCAN+rVV10", "starting_structure": "a calculated one from the Alexandria database"}, "ground_state": {"method": "r²SCAN+rVV10", "program": "our DFT code", "energy_above_hull_meV_per_atom": 55, "magnetic_order": "none"}, "notes_on_the_results": {"notes": ["Part of Sn 5p lies far down, among the s bands, which pull its lower mark down to −12.4 eV, and can pull its centre too, which comes out at −4.09 eV, so neither is given as a value.", "Part of Si 3p lies far down, among the s bands, which pull its lower mark down to −12.5 eV, and can pull its centre too, which comes out at −6.96 eV, so neither is given as a value."]}, "run_times": {"this_property": ["Our DFT code, r²SCAN+rVV10 single point with density of states, 2 runs (14 atoms, 4×4×4 k-mesh, 648-point k-mesh for the density of states): 29 to 41 s each on 16 vCPUs (AMD EPYC).", "Of these, the runs added for the analysis of the shells (methods run: r²SCAN+rVV10) used 7.7 vCPU-minutes.", "Of these, the runs added for the analysis of the band edges (methods run: r²SCAN+rVV10) used 11 vCPU-minutes.", "A calculation may also rest on runs that weren't added for it."]}}